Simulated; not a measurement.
{"formula": "La3V2N6", "space_group": "I4/mmm", "property": "dilute substitutional solute", "of": {"solute": "Si"}, "method": {"name": "r²SCAN supercell, relaxed in a fixed cell and corrected for its strain", "program": "dft", "known_error": "In pure non-magnetic metals, plain r²SCAN missed 22 measured heats of solution by 0.13 eV on average and up to 0.5, 32 changes of volume by 0.6 Å³ and up to 3.8, with transition metals' the worst, and 18 bindings with a vacancy by 0.07 eV and up to 0.2, and all three heats at saturation were 0.3 to 0.7 eV too high; no compound was checked."}, "notes": ["One atom of Si took the place of one of V or La or N in a supercell of 99 atoms that repeats every 11.7 Å, and the atoms were relaxed in the fixed cell. Each of five unlike sites was calculated.", "An element's sites are numbered in the order in which the structure lists them."], "structure": {"cell": {"a": 3.898, "c": 20.021}, "sites": [["La", "2a", 0, 0, 0], ["La", "4e", 0, 0, 0.1774], ["V", "4e", 0, 0, 0.3964], ["N", "4e", 0, 0, 0.3071], ["N", "8g", 0, 0.5, 0.0872]], "relaxed_in": "r²SCAN", "starting_structure": "a measured one from the Crystallography Open Database"}, "values": {"replaces": "V", "heat_of_solution_from_its_element_eV": -1.0, "chemical_potential_of_the_replaced_atom_for_that_heat_from_its_element_eV": -2.29, "heat_of_solution_at_saturation_eV": 1.46, "change_of_volume_Å3_per_solute_atom": -3.0}, "ground_state": {"method": "r²SCAN", "program": "dft", "energy_above_hull_meV_per_atom": 0, "magnetic_order": "none"}, "notes_on_the_results": {"notes": ["Its heat of solution on V is −1.00 eV, counted from Si (space group Fd-3m), so dissolving it gives off heat. That is for the growth of the host that favours the solute most, with a chemical potential, counted from the element at 0 K, of −2.29 eV for V, in equilibrium with N₂ gas at 1000 K and 1 bar and solid LaN from our own calculations. The heat would be 2.15 eV on La1, 2.32 eV on N1, 2.72 eV on La2 and 2.74 eV on N2, in the growth that favours each. So those differences needn't be site preferences. The Si prefers the site of V to that of La1 by 3.56 eV where the host is grown poorest in V, the site of V to that of La1 by 2.54 eV where it is poorest in La, and the site of V to that of N1 by 1.81 eV where it is poorest in N. At saturation the heat on V is 1.46 eV, with chemical potentials, counted from the elements at 0 K, of −2.06 eV for Si and −1.88 eV for V, in equilibrium with N₂ gas at 1000 K and 1 bar, solid La₃Si₆N₁₁ from the Materials Project and solid La₅Si₃N₉ from the Materials Project. The higher the heat at saturation, the less dissolves.", "With the Si on V, relaxing moves the nearest atoms: 5 N by 0.04 Å inwards on average. The Si stays on the site, and as nearest neighbours has 5 N at 1.80 to 1.92 Å. By the cell's stress and the host's bulk modulus, each atom of Si would shrink the crystal by 3.0 Å³, or 22% of a mean atom's volume. This state has no moments, and no run started with one on the solute.", "On La1 the Si would change the volume by −3.9 Å³, ends 0.93 Å off the site, and has 4 N at 1.79 Å. On N1 it would change the volume by +14.3 Å³, and has 1 V at 2.24 Å and 1 La at 2.68 Å. On La2 it would change the volume by +6.6 Å³, ends 1.32 Å off the site, and has 4 N at 1.80 Å. On N2 it would change the volume by +16.6 Å³, and has 1 N at 1.83 Å and 2 V at 2.23 to 2.37 Å.", "No site between the atoms was calculated. Each cell was relaxed again after the Si had been pushed 0.3 Å off its place, so that no symmetry could hold it. That lowered the cell's energy by 3.07 eV for the lone Si on La1 and 0.63 eV for the lone Si on N2, and the results above are for those forms. A lower form may still have been missed. Zero-point motion and the entropy of vibrations are left out."]}, "run_times": {"this_property": ["Choice of a supercell: 3 s on 16 vCPUs (AMD EPYC).", "r²SCAN single point, 3 runs (11 atoms, 1,125 k-points): 18 to 25 s each on 4 vCPUs (AMD EPYC), summing to 64 s.", "r²SCAN single point, 14 runs (99 atoms): from 42 s (16 k-points, spin-polarised) to 9.2 min (5×5×5 k-mesh) on 16 vCPUs (AMD EPYC), summing to 42 min.", "r²SCAN relaxation in a fixed cell, 17 runs (99 atoms, 16 k-points): from 35 s (4 steps) to 4.7 min (14 steps) on 16 vCPUs (AMD EPYC), summing to 28 min.", "Together these used 19 vCPU-hours.", "Its runs, timed or not, include those on the perfect crystal, but not any shared ones behind its elements' energies and its competing phases."]}}